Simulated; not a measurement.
{"material": "amorphous Si₀.₆Sc₀.₄O₁.₈ on Si", "family": "amorphous insulators on silicon, germanium and other cubic channels", "design": {"channel": "Si", "host": "Si", "guest": "Sc", "share": 0.4, "nitrogen": 0}, "what": "one periodic stack of amorphous Si₀.₆Sc₀.₄O₁.₈ and Si(001), with two interfaces", "formula": "Sc18O97Si115", "method": "A stack is periodic, with two abrupt interfaces on Si(001), and has no native oxide, interlayer, hydrogen or fixed charge. The insulator has just enough extra anions to take the electrons of the faces' cut bonds. The insulator was melted and quenched between the faces by the learned potential PET-MAD, with every mass set to 25 u, under restraints that keep the channel whole, its back bonds free of anions, the anions apart and the film unpolarised. Then r²SCAN relaxed it for up to about eight steps at one k-point, with the channel's inner planes held, and lined up the two sides by the potentials at their atoms. The insulator's edges are medians over 6 cells of the glass alone, which PET-MAD quenched and r²SCAN relaxed. They are from PBE0 with 1/ε∞ of exact exchange, in one snapshot of PET-MAD's zero-point and 300 K vibrations. The channel's edges are HSE06's at r²SCAN's lattice, with the valence edge raised as spin–orbit coupling raises r²SCAN's. The code is our DFT code, but for the channel's lattice and spin–orbit shift and the glass's ε∞, which are VASP's.", "check_against_measurements": {"summary": "This method failed its check, against internal photoemission from one group on 12 channels and photoemission from seven groups on silicon. Between channels, a change in the insulator's conduction edge over the channel's valence edge was 0.68 eV off (root mean square), where 0.5 was allowed and predicting no change gives 0.70. A change of insulator was 0.69 eV off for electrons, against 0.64, and 0.87 for holes, against 0.92. Without silica, both were about twice as far off as predicting no change. Against internal photoemission, the conduction edges of insulators other than silica lay 0.5 eV too low on silicon, on average, and 0.5 eV too high on germanium. Barriers for holes were 0.7 eV too high on average, and Al₂O₃'s and HfO₂'s on silicon 0.9 to 2.3 eV too high. Nine of the alloy channels weren't compared, SiGe among them. The channel's gap, which the barrier for electrons subtracts, is unchecked, as are the density, the permittivity and the bonds.", "properties": {}}, "caveats": ["The potential feels no long-range field, and it sets where the ions near the interface end up, and so the interface's dipole. Melting eight pairs again in r²SCAN moved their mean barriers by up to 0.7 eV, and the standard errors leave that out.", "A stack has a gap if r²SCAN gives it over 0.3 eV at its one k-point. The others are averaged in, and the mean is unsound if they are the majority.", "By our own rule, a cell is partly crystallised if its cations' strongest Bragg peak is over half a perfect crystal's. Glassy ones have 0.15 to 0.4 of it, and some lie between.", "The hybrid's gaps of these glasses can miss those of real films by about 2 eV either way. Silica's is 9.9 eV against a measured 8.9 (Afanas'ev and Stesmans, 2000)."], "against_photoemission": "This very pair wasn't compared. In the check's Si₀.₆Hf₀.₄O₂ on Si, the insulator's conduction edge over the channel's valence edge is 0.28 eV above one group's measured value, and the barrier for holes is 1.22 eV above one group's measured value. In the check's SiO₂ on Si, the insulator's conduction edge over the channel's valence edge is 0.11 eV below the median of 3 series of measurements (whose values span 0.2 eV), and the barrier for holes is 1.13 eV above the median of 5 series of measurements (whose values span 0.5 eV). This design may miss by another amount.", "this_stack": {"electron_barrier_ev": 1.804, "hole_barrier_ev": 4.932, "r2scan_gap_at_one_k_point_ev": 1.264}, "mean_of_all_stacks": {"electron_barrier_ev": 2.176, "hole_barrier_ev": 4.56, "percent_with_a_gap": 80.0}, "partly_crystallised": false, "strongest_bragg_peak_of_the_cations": 0.223, "mean_atom_of_the_channel_faces": {"bonds_to_insulator_anions": 2.0, "bonds_to_insulator_cations": 0.0, "bonds_along_the_face": 0.0, "share_with_under_four_bonds": 0.0}, "largest_force_left_ev_angstrom": 0.328, "quench_ps": 13.8, "structure_from_learned_potential": {"lattice_angstrom": [[10.88, 0.0, 0.0], [0.0, 10.88, 0.0], [0.0, 0.0, 31.806]], "sites_fractional": [["Si", 0.9767, 0.9646, 0.4327], ["Si", 0.266, 0.2753, 0.4251], ["Si", 0.025, 0.5043, 0.4254], ["Si", 0.2264, 0.7245, 0.4261], ["Si", 0.5138, 0.0067, 0.4305], ["Si", 0.7109, 0.2282, 0.4375], ["Si", 0.4769, 0.4729, 0.4208], ["Si", 0.7648, 0.7629, 0.4258], ["Si", 0.1297, 0.3752, 0.3796], ["Si", 0.3711, 0.1178, 0.3881], ["Si", 0.1194, 0.8711, 0.386], ["Si", 0.371, 0.6232, 0.3829], ["Si", 0.6242, 0.3619, 0.3844], ["Si", 0.8721, 0.1267, 0.3943], ["Si", 0.6237, 0.8743, 0.3846], ["Si", 0.8733, 0.6146, 0.3867], ["Si", 0.994, 0.2442, 0.3444], ["Si", 0.2466, 0.9973, 0.3438], ["Si", 0.9963, 0.7445, 0.3428], ["Si", 0.2507, 0.5019, 0.3389], ["Si", 0.4945, 0.2423, 0.3423], ["Si", 0.7531, 0.0039, 0.3445], ["Si", 0.4992, 0.7501, 0.3422], ["Si", 0.7473, 0.4941, 0.3431], ["Si", 0.125, 0.125, 0.2993], ["Si", 0.375, 0.375, 0.2993], ["Si", 0.125, 0.625, 0.2993], ["Si", 0.375, 0.875, 0.2993], ["Si", 0.625, 0.125, 0.2993], ["Si", 0.875, 0.375, 0.2993], ["Si", 0.625, 0.625, 0.2993], ["Si", 0.875, 0.875, 0.2993], ["Si", 0.0, 0.0, 0.2565], ["Si", 0.25, 0.25, 0.2565], ["Si", 0.0, 0.5, 0.2565], ["Si", 0.25, 0.75, 0.2565], ["Si", 0.5, 0.0, 0.2565], ["Si", 0.75, 0.25, 0.2565], ["Si", 0.5, 0.5, 0.2565], ["Si", 0.75, 0.75, 0.2565], ["Si", 0.125, 0.375, 0.2138], ["Si", 0.375, 0.125, 0.2138], ["Si", 0.125, 0.875, 0.2138], ["Si", 0.375, 0.625, 0.2138], ["Si", 0.625, 0.375, 0.2138], ["Si", 0.875, 0.125, 0.2138], ["Si", 0.625, 0.875, 0.2138], ["Si", 0.875, 0.625, 0.2138], ["Si", 0.0, 0.25, 0.171], ["Si", 0.25, 0.0, 0.171], ["Si", 0.0, 0.75, 0.171], ["Si", 0.25, 0.5, 0.171], ["Si", 0.5, 0.25, 0.171], ["Si", 0.75, 0.0, 0.171], ["Si", 0.5, 0.75, 0.171], ["Si", 0.75, 0.5, 0.171], ["Si", 0.125, 0.125, 0.1283], ["Si", 0.375, 0.375, 0.1283], ["Si", 0.125, 0.625, 0.1283], ["Si", 0.375, 0.875, 0.1283], ["Si", 0.625, 0.125, 0.1283], ["Si", 0.875, 0.375, 0.1283], ["Si", 0.625, 0.625, 0.1283], ["Si", 0.875, 0.875, 0.1283], ["Si", 0.0045, 0.9982, 0.0858], ["Si", 0.2506, 0.2484, 0.0856], ["Si", 0.9996, 0.5044, 0.0855], ["Si", 0.2486, 0.7524, 0.0861], ["Si", 0.5046, 0.0019, 0.0821], ["Si", 0.7493, 0.248, 0.0849], ["Si", 0.5077, 0.4992, 0.0872], ["Si", 0.7444, 0.7566, 0.0824], ["Si", 0.1322, 0.3818, 0.0445], ["Si", 0.377, 0.1312, 0.0405], ["Si", 0.1298, 0.8781, 0.041], ["Si", 0.3943, 0.6404, 0.0487], ["Si", 0.6273, 0.3775, 0.0419], ["Si", 0.883, 0.1254, 0.0441], ["Si", 0.631, 0.8868, 0.0333], ["Si", 0.8772, 0.6329, 0.0419], ["Si", 0.9861, 0.2761, 0.0042], ["Si", 0.2679, 0.9909, 0.9977], ["Si", 0.9872, 0.7713, 0.9984], ["Si", 0.2873, 0.4968, 0.0114], ["Si", 0.4779, 0.2824, 0.9988], ["Si", 0.7963, 0.9928, 0.9924], ["Si", 0.4728, 0.7784, 0.9952], ["Si", 0.7754, 0.4844, 0.0016], ["O", 0.3579, 0.023, 0.6694], ["Sc", 0.8979, 0.7815, 0.7511], ["O", 0.3466, 0.4673, 0.8931], ["O", 0.3425, 0.2011, 0.7439], ["Sc", 0.1662, 0.6343, 0.5105], ["O", 0.246, 0.594, 0.9753], ["Sc", 0.258, 0.8234, 0.8551], ["O", 0.9678, 0.4781, 0.7083], ["O", 0.6692, 0.5777, 0.8078], ["Si", 0.1157, 0.3577, 0.4966], ["O", 0.7415, 0.522, 0.9535], ["Si", 0.3717, 0.4785, 0.6481], ["O", 0.0608, 0.2892, 0.538], ["O", 0.8781, 0.7019, 0.6111], ["O", 0.2093, 0.4642, 0.5094], ["O", 0.5416, 0.5377, 0.4603], ["Sc", 0.4041, 0.8327, 0.5177], ["O", 0.3193, 0.6917, 0.7537], ["O", 0.9698, 0.9425, 0.7663], ["Si", 0.1945, 0.7301, 0.7284], ["O", 0.7256, 0.6094, 0.6774], ["Si", 0.2095, 0.407, 0.8934], ["O", 0.0446, 0.7133, 0.9546], ["O", 0.3061, 0.5676, 0.6137], ["O", 0.1855, 0.2519, 0.468], ["Sc", 0.2333, 0.3375, 0.7326], ["Sc", 0.6626, 0.34, 0.5404], ["Si", 0.9433, 0.3793, 0.7441], ["O", 0.3003, 0.0351, 0.8873], ["Si", 0.5056, 0.021, 0.6787], ["O", 0.0559, 0.2737, 0.7488], ["O", 0.3683, 0.8846, 0.9835], ["Si", 0.3047, 0.5869, 0.7903], ["Si", 0.5741, 0.8448, 0.8451], ["O", 0.5306, 0.2198, 0.5729], ["Sc", 0.3111, 0.0366, 0.7593], ["O", 0.6065, 0.8795, 0.7964], ["Si", 0.6174, 0.6172, 0.4939], ["O", 0.7023, 0.9652, 0.5798], ["O", 0.2931, 0.4348, 0.6868], ["O", 0.2534, 0.2704, 0.9134], ["Sc", 0.0628, 0.2516, 0.8175], ["O", 0.0045, 0.42, 0.4678], ["O", 0.6348, 0.3792, 0.6869], ["O", 0.4572, 0.1961, 0.8553], ["O", 0.5721, 0.1522, 0.6784], ["O", 0.7098, 0.0757, 0.7536], ["Si", 0.2505, 0.9191, 0.6649], ["O", 0.2282, 0.8788, 0.7156], ["O", 0.155, 0.0882, 0.7923], ["Si", 0.5847, 0.8872, 0.5967], ["Si", 0.7656, 0.6468, 0.838], ["Sc", 0.6221, 0.2768, 0.6288], ["O", 0.3791, 0.3957, 0.9891], ["O", 0.7294, 0.8494, 0.7256], ["O", 0.9386, 0.1119, 0.8156], ["O", 0.5866, 0.4718, 0.8946], ["O", 0.6285, 0.7456, 0.6044], ["Si", 0.1411, 0.1994, 0.5685], ["Sc", 0.4701, 0.3194, 0.9003], ["O", 0.4181, 0.3527, 0.6244], ["Si", 0.6104, 0.5265, 0.6894], ["O", 0.0775, 0.7098, 0.7602], ["Si", 0.0197, 0.0804, 0.6434], ["O", 0.5228, 0.6926, 0.5237], ["O", 0.3761, 0.3723, 0.4372], ["O", 0.2815, 0.249, 0.5669], ["O", 0.7913, 0.0681, 0.9487], ["Sc", 0.4512, 0.6243, 0.901], ["O", 0.4345, 0.5329, 0.8053], ["O", 0.5446, 0.9722, 0.8703], ["O", 0.1265, 0.9747, 0.6465], ["O", 0.9235, 0.7598, 0.6906], ["O", 0.2697, 0.7316, 0.5554], ["O", 0.6866, 0.53, 0.5274], ["Si", 0.7351, 0.4625, 0.9065], ["O", 0.885, 0.6829, 0.8092], ["O", 0.21, 0.4815, 0.7737], ["O", 0.4982, 0.5572, 0.656], ["O", 0.0953, 0.8941, 0.8385], ["O", 0.586, 0.3582, 0.7793], ["O", 0.0356, 0.9785, 0.4799], ["O", 0.9533, 0.4262, 0.7932], ["Si", 0.1974, 0.1266, 0.9118], ["O", 0.0724, 0.1396, 0.8838], ["Sc", 0.5763, 0.5757, 0.5794], ["O", 0.0168, 0.2288, 0.9575], ["O", 0.3718, 0.9789, 0.8153], ["Si", 0.808, 0.0697, 0.581], ["O", 0.6156, 0.1123, 0.4419], ["O", 0.4647, 0.9105, 0.5701], ["O", 0.6943, 0.7646, 0.8594], ["O", 0.0826, 0.1927, 0.6159], ["O", 0.9708, 0.113, 0.6892], ["O", 0.2236, 0.6514, 0.8277], ["O", 0.7932, 0.3269, 0.902], ["Sc", 0.8952, 0.1814, 0.916], ["O", 0.6641, 0.4293, 0.5995], ["Si", 0.0131, 0.9889, 0.5302], ["O", 0.5784, 0.9264, 0.6482], ["O", 0.4672, 0.4282, 0.5472], ["Si", 0.4234, 0.0544, 0.8567], ["O", 0.5022, 0.7026, 0.9525], ["O", 0.0034, 0.6343, 0.537], ["O", 0.1181, 0.6198, 0.4415], ["O", 0.8238, 0.2891, 0.7393], ["Si", 0.9832, 0.7244, 0.576], ["O", 0.1178, 0.5073, 0.9157], ["O", 0.5198, 0.2401, 0.9524], ["Sc", 0.7591, 0.7712, 0.6568], ["O", 0.7232, 0.2884, 0.4831], ["O", 0.8794, 0.3788, 0.997], ["O", 0.3008, 0.809, 0.6358], ["O", 0.5076, 0.9684, 0.728], ["O", 0.0003, 0.8612, 0.5559], ["O", 0.8678, 0.8635, 0.4399], ["O", 0.2515, 0.7191, 0.9072], ["Si", 0.5657, 0.503, 0.7823], ["Si", 0.1614, 0.6377, 0.9371], ["Sc", 0.6389, 0.2525, 0.7342], ["Si", 0.4143, 0.3131, 0.5737], ["O", 0.9019, 0.0241, 0.6184], ["O", 0.1424, 0.385, 0.8492], ["O", 0.8879, 0.875, 0.9835], ["O", 0.0988, 0.6925, 0.6099], ["Si", 0.6419, 0.941, 0.752], ["O", 0.2706, 0.7593, 0.4735], ["O", 0.7588, 0.2069, 0.5892], ["O", 0.8867, 0.0651, 0.5375], ["O", 0.2, 0.0576, 0.9574], ["O", 0.5591, 0.5622, 0.7356], ["O", 0.132, 0.0608, 0.5493], ["O", 0.8103, 0.5564, 0.8751], ["O", 0.4605, 0.9389, 0.4709], ["O", 0.1661, 0.6587, 0.6864], ["Sc", 0.9001, 0.1136, 0.7448], ["Si", 0.0416, 0.9984, 0.8082], ["Sc", 0.0526, 0.5765, 0.8072], ["O", 0.4529, 0.7584, 0.8547], ["Si", 0.248, 0.7028, 0.6046], ["Sc", 0.999, 0.6181, 0.6658], ["O", 0.7091, 0.7083, 0.4692]]}, "structure_after_r2scan": {"lattice_angstrom": [[10.88, 0.0, 0.0], [0.0, 10.88, 0.0], [0.0, 0.0, 31.806]], "sites_fractional": [["Si", 0.9715, 0.966, 0.4323], ["Si", 0.2619, 0.2746, 0.4248], ["Si", 0.0236, 0.5063, 0.4239], ["Si", 0.2251, 0.7231, 0.4263], ["Si", 0.5139, 0.0073, 0.4295], ["Si", 0.7113, 0.2257, 0.4358], ["Si", 0.47, 0.4714, 0.4206], ["Si", 0.766, 0.7614, 0.4245], ["Si", 0.1291, 0.3756, 0.3791], ["Si", 0.3692, 0.118, 0.3885], ["Si", 0.119, 0.8725, 0.3873], ["Si", 0.3686, 0.6227, 0.3827], ["Si", 0.622, 0.3634, 0.3854], ["Si", 0.8705, 0.1262, 0.3936], ["Si", 0.6232, 0.8736, 0.3847], ["Si", 0.8732, 0.6154, 0.3855], ["Si", 0.9935, 0.2441, 0.3439], ["Si", 0.2463, 0.9971, 0.3436], ["Si", 0.9978, 0.7455, 0.3426], ["Si", 0.2501, 0.5017, 0.3384], ["Si", 0.4939, 0.2427, 0.3426], ["Si", 0.7522, 0.0026, 0.344], ["Si", 0.4988, 0.7494, 0.3421], ["Si", 0.7457, 0.4934, 0.3428], ["Si", 0.125, 0.125, 0.2993], ["Si", 0.375, 0.375, 0.2993], ["Si", 0.125, 0.625, 0.2993], ["Si", 0.375, 0.875, 0.2993], ["Si", 0.625, 0.125, 0.2993], ["Si", 0.875, 0.375, 0.2993], ["Si", 0.625, 0.625, 0.2993], ["Si", 0.875, 0.875, 0.2993], ["Si", 0.0, 0.0, 0.2565], ["Si", 0.25, 0.25, 0.2565], ["Si", 0.0, 0.5, 0.2565], ["Si", 0.25, 0.75, 0.2565], ["Si", 0.5, 0.0, 0.2565], ["Si", 0.75, 0.25, 0.2565], ["Si", 0.5, 0.5, 0.2565], ["Si", 0.75, 0.75, 0.2565], ["Si", 0.125, 0.375, 0.2138], ["Si", 0.375, 0.125, 0.2138], ["Si", 0.125, 0.875, 0.2138], ["Si", 0.375, 0.625, 0.2138], ["Si", 0.625, 0.375, 0.2138], ["Si", 0.875, 0.125, 0.2138], ["Si", 0.625, 0.875, 0.2138], ["Si", 0.875, 0.625, 0.2138], ["Si", 0.0, 0.25, 0.171], ["Si", 0.25, 0.0, 0.171], ["Si", 0.0, 0.75, 0.171], ["Si", 0.25, 0.5, 0.171], ["Si", 0.5, 0.25, 0.171], ["Si", 0.75, 0.0, 0.171], ["Si", 0.5, 0.75, 0.171], ["Si", 0.75, 0.5, 0.171], ["Si", 0.125, 0.125, 0.1283], ["Si", 0.375, 0.375, 0.1283], ["Si", 0.125, 0.625, 0.1283], ["Si", 0.375, 0.875, 0.1283], ["Si", 0.625, 0.125, 0.1283], ["Si", 0.875, 0.375, 0.1283], ["Si", 0.625, 0.625, 0.1283], ["Si", 0.875, 0.875, 0.1283], ["Si", 0.0044, 0.9974, 0.0855], ["Si", 0.2509, 0.2471, 0.0861], ["Si", 0.0009, 0.5022, 0.0856], ["Si", 0.2488, 0.7515, 0.0857], ["Si", 0.5049, 0.9992, 0.0823], ["Si", 0.75, 0.2473, 0.0852], ["Si", 0.5059, 0.5006, 0.0868], ["Si", 0.744, 0.7562, 0.0826], ["Si", 0.1311, 0.3766, 0.0445], ["Si", 0.3755, 0.1274, 0.0415], ["Si", 0.1276, 0.8751, 0.0401], ["Si", 0.3888, 0.6359, 0.0467], ["Si", 0.6274, 0.3769, 0.0426], ["Si", 0.8811, 0.1229, 0.0438], ["Si", 0.6297, 0.8837, 0.0324], ["Si", 0.8755, 0.6298, 0.043], ["Si", 0.9844, 0.2725, 0.0043], ["Si", 0.2681, 0.9882, 0.9981], ["Si", 0.9821, 0.7661, 0.9989], ["Si", 0.2847, 0.4873, 0.0101], ["Si", 0.4795, 0.277, 0.0013], ["Si", 0.7951, 0.9905, 0.9927], ["Si", 0.4697, 0.7744, 0.9947], ["Si", 0.7761, 0.4819, 0.0023], ["O", 0.3342, 0.0315, 0.6734], ["Sc", 0.8629, 0.7736, 0.7496], ["O", 0.3391, 0.4713, 0.891], ["O", 0.2526, 0.2183, 0.7582], ["Sc", 0.1694, 0.6292, 0.511], ["O", 0.2341, 0.5731, 0.9723], ["Sc", 0.2273, 0.8185, 0.8589], ["O", 0.9977, 0.4374, 0.6999], ["O", 0.6427, 0.5662, 0.8081], ["Si", 0.1031, 0.3546, 0.4944], ["O", 0.7418, 0.5257, 0.9546], ["Si", 0.3582, 0.4786, 0.6504], ["O", 0.0435, 0.2894, 0.5362], ["O", 0.866, 0.7021, 0.608], ["O", 0.1991, 0.4572, 0.5088], ["O", 0.5254, 0.5426, 0.4609], ["Sc", 0.4022, 0.8339, 0.5158], ["O", 0.2929, 0.7059, 0.757], ["O", 0.9251, 0.936, 0.7676], ["Si", 0.1695, 0.7395, 0.7301], ["O", 0.7162, 0.6031, 0.6754], ["Si", 0.2057, 0.403, 0.889], ["O", 0.0321, 0.6979, 0.9554], ["O", 0.2692, 0.565, 0.6223], ["O", 0.1756, 0.2489, 0.4669], ["Sc", 0.1782, 0.3632, 0.7294], ["Sc", 0.6789, 0.3353, 0.539], ["Si", 0.9229, 0.3883, 0.7412], ["O", 0.293, 0.0394, 0.8811], ["Si", 0.4842, 0.0271, 0.6784], ["O", 0.0168, 0.2849, 0.7631], ["O", 0.3672, 0.8823, 0.9833], ["Si", 0.2764, 0.5926, 0.7905], ["Si", 0.5467, 0.846, 0.842], ["O", 0.512, 0.2593, 0.5623], ["Sc", 0.2953, 0.0457, 0.7561], ["O", 0.5977, 0.8761, 0.7945], ["Si", 0.6133, 0.6168, 0.4919], ["O", 0.7006, 0.9576, 0.5859], ["O", 0.3045, 0.4329, 0.6937], ["O", 0.251, 0.2716, 0.9137], ["Sc", 0.1088, 0.2079, 0.8143], ["O", 0.9951, 0.4212, 0.466], ["O", 0.6157, 0.3807, 0.6837], ["O", 0.4621, 0.2076, 0.8616], ["O", 0.5476, 0.1593, 0.6768], ["O", 0.6991, 0.0777, 0.7518], ["Si", 0.2315, 0.923, 0.6647], ["O", 0.2025, 0.8828, 0.7142], ["O", 0.1439, 0.024, 0.7906], ["Si", 0.5711, 0.8892, 0.5975], ["Si", 0.7343, 0.6438, 0.838], ["Sc", 0.594, 0.286, 0.6253], ["O", 0.3803, 0.3887, 0.9874], ["O", 0.7068, 0.8507, 0.7211], ["O", 0.9448, 0.1066, 0.8155], ["O", 0.5785, 0.4748, 0.8982], ["O", 0.6098, 0.7473, 0.6067], ["Si", 0.1271, 0.2068, 0.568], ["Sc", 0.4619, 0.3248, 0.9077], ["O", 0.3995, 0.3527, 0.6246], ["Si", 0.5955, 0.5279, 0.687], ["O", 0.051, 0.7287, 0.7617], ["Si", 0.0132, 0.0943, 0.6463], ["O", 0.5301, 0.7021, 0.5228], ["O", 0.3719, 0.37, 0.4389], ["O", 0.2648, 0.263, 0.5659], ["O", 0.7931, 0.0668, 0.9487], ["Sc", 0.4459, 0.6283, 0.8983], ["O", 0.4072, 0.5322, 0.8009], ["O", 0.5329, 0.9727, 0.8684], ["O", 0.1119, 0.9804, 0.6438], ["O", 0.9069, 0.7434, 0.6901], ["O", 0.2699, 0.7249, 0.5581], ["O", 0.6728, 0.5216, 0.5254], ["Si", 0.7283, 0.4644, 0.9081], ["O", 0.8464, 0.7031, 0.8109], ["O", 0.1722, 0.5001, 0.772], ["O", 0.4849, 0.5608, 0.6532], ["O", 0.0528, 0.8704, 0.8429], ["O", 0.558, 0.3553, 0.7739], ["O", 0.0231, 0.9903, 0.4805], ["O", 0.9034, 0.4975, 0.7742], ["Si", 0.1977, 0.1266, 0.9113], ["O", 0.0741, 0.1351, 0.8831], ["Sc", 0.5644, 0.5794, 0.5773], ["O", 0.0164, 0.2241, 0.9574], ["O", 0.3888, 0.0268, 0.8073], ["Si", 0.7968, 0.071, 0.5849], ["O", 0.6139, 0.1126, 0.4432], ["O", 0.4593, 0.9188, 0.568], ["O", 0.6464, 0.7473, 0.8613], ["O", 0.0714, 0.204, 0.6162], ["O", 0.9876, 0.1273, 0.6946], ["O", 0.1971, 0.6508, 0.8294], ["O", 0.7872, 0.3296, 0.9036], ["Sc", 0.8931, 0.1825, 0.9155], ["O", 0.6543, 0.4326, 0.598], ["Si", 0.0026, 0.9955, 0.5306], ["O", 0.5497, 0.9326, 0.6473], ["O", 0.417, 0.4804, 0.5572], ["Si", 0.4232, 0.0687, 0.8545], ["O", 0.4926, 0.7025, 0.9502], ["O", 0.0064, 0.6358, 0.538], ["O", 0.1174, 0.6185, 0.4423], ["O", 0.8069, 0.2954, 0.734], ["Si", 0.976, 0.7291, 0.575], ["O", 0.1067, 0.5016, 0.9091], ["O", 0.5244, 0.2319, 0.9555], ["Sc", 0.7493, 0.7661, 0.6541], ["O", 0.7296, 0.2851, 0.4821], ["O", 0.8797, 0.3767, 0.9956], ["O", 0.2892, 0.8123, 0.6375], ["O", 0.4926, 0.9774, 0.7276], ["O", 0.9895, 0.8663, 0.5555], ["O", 0.8656, 0.8625, 0.4413], ["O", 0.2357, 0.7165, 0.9089], ["Si", 0.5401, 0.5003, 0.7793], ["Si", 0.1477, 0.6245, 0.9361], ["Sc", 0.6272, 0.2535, 0.7307], ["Si", 0.3904, 0.3423, 0.5714], ["O", 0.8858, 0.045, 0.6254], ["O", 0.1494, 0.362, 0.8447], ["O", 0.8859, 0.8716, 0.9833], ["O", 0.0866, 0.7068, 0.6115], ["Si", 0.628, 0.9444, 0.7503], ["O", 0.2699, 0.7563, 0.4743], ["O", 0.7323, 0.2036, 0.5889], ["O", 0.8771, 0.0696, 0.542], ["O", 0.2078, 0.0535, 0.9555], ["O", 0.547, 0.5663, 0.7334], ["O", 0.1215, 0.0659, 0.5508], ["O", 0.7951, 0.5577, 0.8738], ["O", 0.4589, 0.9391, 0.4702], ["O", 0.1468, 0.6557, 0.6903], ["Sc", 0.8939, 0.1246, 0.7492], ["Si", 0.0128, 0.9702, 0.8083], ["Sc", 0.0188, 0.5991, 0.8068], ["O", 0.4169, 0.7721, 0.8498], ["Si", 0.2368, 0.7034, 0.6067], ["Sc", 0.9931, 0.6106, 0.6635], ["O", 0.7123, 0.698, 0.4671]]}, "definitions": "The barrier for holes is the channel's valence edge less the insulator's, and that for electrons is the insulator's conduction edge less the channel's. By our own rule, the glass's valence edge passes over one filled level for every 20 anions, which in oxides usually puts it 0.2 to 0.7 eV under the highest, and with nitrogen can put it further. Its conduction edge passes over up to as many empty levels that are spread over fewer than ten atoms.", "run_times": ["r²SCAN and HSE06 on the channel's crystal in our DFT code (8 atoms): 26 s on 16 vCPUs (Intel Xeon).", "melt, quench and vibrations of the glass with PET-MAD, 6 runs (112 atoms): 978 to 3,005 s each on 4 vCPUs (AMD EPYC, Intel Xeon).", "r²SCAN relaxation of the glass in our DFT code, 6 runs (112 atoms): 117 to 459 s each on 16 vCPUs (AMD EPYC).", "levels of the glass in our DFT code, once with HSE06 and twice with dielectric-dependent PBE0, 6 runs (112 atoms): 226 to 379 s each on 16 vCPUs (AMD EPYC, Intel Xeon).", "melt and quench of the insulator on the channel with PET-MAD, 10 runs (230 atoms): 698 to 2,153 s each on 16 vCPUs (AMD EPYC, Intel Xeon).", "r²SCAN relaxation of the stack in our DFT code, 10 runs (230 atoms): 158 to 344 s each on 16 vCPUs (AMD EPYC, Intel Xeon)."]}